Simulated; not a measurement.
{"formula": "Ni2Rh2IrPt2", "space_group": "C2/m", "property": "magnetic moments under pressure", "method": {"name": "r²SCAN, from cells of slightly less and more volume with the shape and atoms relaxed, at 0 K", "program": "dft", "known_error": "In our tests of r²SCAN on three strongly magnetic metals, the net moment's fall with pressure was within 12% of the measured one in two of them, but three times too small in YFe₂, and in 29 crystals whose d ln m/d ln V was 1 or more, another meta-GGA found no magnetic order in half, and typically differed by a factor of two in the rest."}, "notes": ["The values leave out spin–orbit coupling.", "The remaining notes are on the crystal's structure and ground state.", "r²SCAN can give a metal moments that are too large, or that the real one lacks, and can choose the wrong order."], "structure": {"cell": {"a": 8.473, "b": 3.762, "c": 6.009, "beta": 97.55}, "sites": [["Ni", "4i", 0.2839, 0, 0.8683], ["Rh", "4i", 0.4297, 0, 0.2759], ["Ir", "2a", 0, 0, 0], ["Pt", "4i", 0.1456, 0, 0.4174]], "relaxed_in": "r²SCAN", "starting_structure": "a calculated one from the Alexandria database"}, "values": {"log_moment_slope_with_log_volume": 4.02, "hydrostatic_bulk_modulus_GPa": 246}, "ground_state": {"method": "r²SCAN", "program": "dft", "energy_above_hull_meV_per_atom": 80, "magnetic_order": "ferromagnetic"}, "notes_on_the_results": {"notes": ["With 2% less and more volume (steps of 0.02 in ln V), and the shape and atoms relaxed, in the same magnetic order, the pressure changes by +5.20 and −4.63 GPa, which is a bulk modulus of 246 GPa. Each 1% of volume changes a by 0.36%, b by 0.29% and c by 0.33%, and the angles too.", "The integral of the spin density's size, which is 0.66 μB per atom, changes by −7.74% when squeezed and by +8.35% when stretched, so d ln m/d ln V is 4.02. The net moment changes by −0.319 and +0.344 μB per formula unit."]}, "run_times": {"this_property": ["r²SCAN relaxation in a fixed cell, 9 runs (7 atoms, 960 k-points, spin-polarised): from 18 s (3 steps) to 69 s (4 steps) on 16 vCPUs, summing to 7.5 min."]}}